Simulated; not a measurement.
{"material": "amorphous SiO₂/largely crystalline HfO₂ with an oxide layer of U", "family": "dipole layers between amorphous silica and largely crystalline hafnia", "design": {"dopant": "U", "codopant": null, "share": 50}, "added_cations_1e14_per_cm2": {"U": 7.26}, "method": "Learned potentials made this structure. NEP89 quenched the two films, and PET-MAD relaxed them, and then, with every mass set to 25 u, melted the middle of the stack at 5000 K, held it at 3200 K for 4.5 ps, cooled it to 1400 K in 9 ps and then to 100 K, and relaxed it. r²SCAN at 500 eV (PAW, Γ point, dipole correction) then relaxed it for up to 12 steps, towards 0.12 eV/Å. Atoms tagged 0 stayed where the potentials put them, and those tagged 2 moved as one body. The undoped stacks' and crystalline oxides' values were calculated beforehand in the DFT code, with the same PAW files. A threshold shift is the vacuum step of a blank, which is the same stack with a layer of HfO₂, less this stack's.", "check_against_measurements": "This method missed its check: for six elements, differences between mean shifts were 0.32 V off, where 0.25 was allowed and predicting no change gives 0.44. That supports a large change's direction, and not its size. The other quantities are unchecked. No measured shift was compared for U.", "limits": "There is no silicon channel, gate metal or fixed charge, and the layer was put at the interface by hand. The potentials have no explicit long-range electrostatics. PET-MAD's energies favour large dipoles more than r²SCAN's do, so it probably exaggerates differences between layers. The slab's free faces can set its gap. The melt's height is fixed by an assumed volume for each oxide, which the added thickness mostly repeats.", "note": "This is one small glass. Its step scatters from glass to glass by 0.6 to 1.2 V, depending on the layer, so only the mean of many is a prediction. A state's shares are as the DFT code divides it among the atoms, and another division would give other shares.", "zero_of_the_shifts": "The blank only adds HfO₂ to HfO₂, which should shift nothing, yet its vacuum step lies 0.26 ± 0.05 V from that of the stack with no layer, for an unknown cause. So the zero of these shifts is unsure by about that much, and those from the blank were mostly more negative than the measured ones.", "threshold_shift_of_all_cells_V": {"mean": -0.264, "standard_error": 0.067, "cells": 119, "mean_from_the_stack_with_no_layer": -0.005}, "r2SCAN": {"vacuum_step_hafnia_less_silica_eV": -0.029, "slab_gap_eV": 1.202, "highest_filled_state_shares": {"Si": 0.0, "O": 0.94, "Hf": 0.05, "U": 0.01}, "lowest_empty_state_shares": {"Si": 0.0, "O": 0.08, "Hf": 0.0, "U": 0.92}, "threshold_shift_V": -0.367, "largest_force_left_eV_per_angstrom": 0.246, "dopants": {"U": {"effective_coordination_number": 4.64, "oxygen_bond_angstrom": 2.023, "share_of_its_oxygens_on_Si": 0.34, "share_of_its_oxygens_on_Hf": 0.45}}, "Si_O_Si_bridges": 39, "oxygens_on_one_Si": 18, "O_O_bonds": 0}, "structure_from_the_learned_potentials": {"cell_angstrom": [10.5, 10.5, 31.0], "elements": "Si O O Si Si Si Si O O Si Si O Si O O O O O O Si O O Si O O O O Si O Si O Si O O O O O O Si O O O Si O Si O Si Si O Si O Si Si O O Si O O O O O O O Si O Si O O O O O O O O O O Hf O O O O O O Hf Hf O Hf Hf Hf Hf O Hf O O Hf Hf Hf O O O O O O Hf Hf O O O O O O O Hf O O Hf O O O O O Hf O Hf O O O O O O O Hf O Hf O Hf Hf O O O Hf O Hf Hf O O O O O U U O U O U O O O O O O O U U O U O O O O O O O O O U", "tags": "11100111110010101000110110011010100010101011100001110010100110110111010111121121121111111211121121112122112111212211122121112212122112112111221111111111111111111111111111111111", "positions_angstrom": [[8.86, 3.293, 16.552], [4.338, 4.35, 10.499], [0.149, 8.788, 18.774], [3.596, 3.694, 6.399], [5.059, 10.08, 8.219], [7.567, 4.43, 12.048], [8.212, 6.372, 16.061], [0.527, 1.638, 10.889], [6.533, 1.166, 14.194], [3.902, 9.853, 11.167], [6.963, 6.134, 7.986], [6.933, 4.547, 8.277], [10.032, 0.338, 10.983], [4.485, 0.013, 5.009], [1.742, 4.636, 18.52], [4.47, 0.942, 7.523], [4.928, 5.383, 14.931], [0.477, 1.61, 7.666], [4.698, 9.013, 7.071], [1.615, 8.083, 6.858], [7.801, 8.108, 19.471], [10.367, 5.93, 9.084], [4.222, 6.594, 6.352], [0.363, 4.554, 11.207], [7.841, 3.666, 10.626], [10.227, 4.294, 7.008], [6.672, 10.283, 8.386], [5.929, 2.715, 14.233], [0.76, 4.831, 13.813], [5.058, 1.201, 6.006], [8.895, 5.029, 12.732], [3.952, 9.093, 5.607], [9.918, 10.368, 9.442], [4.401, 7.62, 5.071], [2.312, 8.982, 5.649], [0.42, 6.954, 6.786], [5.297, 10.467, 11.82], [8.428, 6.353, 7.284], [4.268, 3.17, 9.415], [5.656, 6.439, 7.094], [9.051, 2.163, 15.337], [4.059, 3.789, 7.947], [2.128, 1.822, 11.074], [3.1, 2.135, 9.806], [7.166, 3.229, 9.207], [4.502, 2.638, 5.555], [7.608, 0.792, 7.487], [0.862, 3.185, 7.483], [8.03, 2.126, 8.358], [6.325, 6.998, 10.836], [2.715, 0.392, 11.493], [1.009, 5.068, 9.843], [9.959, 5.845, 7.524], [2.048, 3.235, 6.383], [8.507, 0.561, 11.547], [10.395, 0.1, 7.92], [6.994, 6.982, 9.366], [1.39, 3.783, 8.91], [3.802, 5.15, 5.751], [4.295, 9.715, 9.588], [3.26, 8.551, 11.86], [8.996, 0.065, 7.058], [8.377, 4.736, 16.076], [3.672, 5.719, 11.047], [0.916, 9.347, 7.659], [10.458, 5.394, 12.534], [5.743, 2.497, 9.49], [3.411, 5.556, 12.637], [6.688, 1.162, 6.17], [2.317, 5.96, 10.17], [2.917, 7.122, 7.267], [9.593, 7.17, 16.194], [1.032, 8.252, 21.456], [10.287, 10.243, 16.303], [2.549, 4.575, 15.872], [6.801, 0.248, 25.991], [5.365, 2.537, 17.569], [1.583, 3.426, 21.234], [8.731, 6.024, 24.351], [0.116, 5.63, 21.047], [1.535, 2.477, 15.038], [9.995, 3.984, 23.61], [6.783, 3.5, 13.103], [0.135, 0.258, 19.763], [7.462, 5.331, 19.073], [4.373, 1.711, 19.145], [2.848, 8.841, 20.89], [5.446, 6.781, 21.309], [0.302, 2.326, 22.654], [5.328, 5.824, 24.861], [9.175, 7.486, 22.214], [5.622, 2.325, 23.06], [8.42, 9.867, 14.11], [3.641, 9.415, 24.819], [5.965, 10.196, 21.227], [10.409, 5.92, 23.054], [7.667, 7.602, 23.645], [3.946, 10.444, 21.842], [2.017, 7.01, 17.099], [6.036, 3.181, 15.751], [6.713, 4.825, 25.835], [4.901, 8.661, 20.179], [0.433, 7.525, 24.115], [5.561, 9.866, 24.801], [1.786, 3.029, 16.948], [6.576, 8.463, 22.083], [7.475, 2.69, 23.902], [6.157, 6.146, 23.118], [2.574, 9.775, 16.727], [3.677, 7.711, 22.466], [2.053, 2.487, 23.736], [2.676, 7.246, 19.581], [2.805, 0.559, 23.564], [6.126, 7.895, 24.971], [5.679, 9.115, 14.247], [9.845, 7.527, 20.216], [6.636, 1.741, 21.262], [6.446, 0.28, 23.184], [4.687, 4.111, 23.838], [9.76, 2.06, 20.821], [3.574, 6.556, 25.363], [3.07, 4.231, 22.527], [4.02, 2.515, 21.834], [1.458, 8.513, 12.787], [8.609, 9.281, 24.262], [9.953, 0.816, 23.706], [0.961, 8.496, 14.69], [8.965, 2.411, 25.94], [7.193, 5.873, 20.882], [1.901, 5.65, 23.329], [4.521, 1.302, 24.388], [7.854, 1.973, 19.637], [2.925, 10.426, 14.151], [8.243, 0.94, 24.822], [2.226, 10.278, 19.64], [10.258, 9.287, 22.959], [8.367, 4.067, 25.036], [6.661, 0.003, 19.332], [1.436, 0.75, 21.813], [2.316, 2.96, 12.201], [2.524, 7.683, 24.119], [1.519, 9.614, 23.867], [2.86, 1.651, 20.305], [0.171, 4.064, 19.693], [7.202, 6.581, 17.345], [5.596, 0.505, 16.717], [6.39, 3.536, 19.021], [9.149, 0.722, 18.551], [10.266, 3.409, 17.319], [6.341, 8.506, 18.335], [0.816, 8.438, 16.667], [4.344, 2.6, 13.906], [3.431, 5.822, 18.609], [7.287, 6.834, 14.784], [4.026, 0.097, 15.581], [9.509, 9.779, 21.081], [4.726, 6.897, 10.639], [5.441, 6.458, 19.123], [0.387, 6.933, 12.335], [3.481, 7.742, 14.576], [5.014, 8.359, 17.012], [3.982, 5.299, 21.051], [2.597, 3.892, 13.991], [8.406, 0.435, 16.126], [1.329, 2.131, 18.978], [5.23, 7.133, 14.522], [6.847, 8.274, 11.688], [3.507, 1.973, 16.677], [0.227, 9.73, 11.925], [4.278, 4.378, 17.768], [9.458, 6.025, 18.928], [8.716, 3.777, 19.498], [7.757, 2.339, 17.392], [6.632, 5.718, 11.774], [7.75, 9.292, 16.779], [7.038, 10.1, 12.778]]}, "structure_after_r2SCAN": {"cell_angstrom": [10.5, 10.5, 31.0], "elements": "Si O O Si Si Si Si O O Si Si O Si O O O O O O Si O O Si O O O O Si O Si O Si O O O O O O Si O O O Si O Si O Si Si O Si O Si Si O O Si O O O O O O O Si O Si O O O O O O O O O O Hf O O O O O O Hf Hf O Hf Hf Hf Hf O Hf O O Hf Hf Hf O O O O O O Hf Hf O O O O O O O Hf O O Hf O O O O O Hf O Hf O O O O O O O Hf O Hf O Hf Hf O O O Hf O Hf Hf O O O O O U U O U O U O O O O O O O U U O U O O O O O O O O O U", "tags": "11100111110010101000110110011010100010101011100001110010100110110111010111121121121111111211121121112122112111212211122121112212122112112111221111111111111111111111111111111111", "positions_angstrom": [[9.268, 2.944, 16.462], [4.353, 4.355, 10.49], [0.408, 8.37, 18.624], [3.596, 3.694, 6.399], [5.059, 10.08, 8.219], [7.653, 4.338, 12.082], [8.462, 5.962, 15.902], [0.588, 1.622, 10.941], [6.446, 1.05, 14.063], [3.935, 9.829, 11.168], [6.963, 6.134, 7.986], [6.933, 4.547, 8.277], [10.055, 0.362, 10.988], [4.485, 0.013, 5.009], [1.898, 4.501, 18.514], [4.47, 0.942, 7.523], [5.118, 5.146, 14.693], [0.477, 1.61, 7.666], [4.698, 9.013, 7.071], [1.615, 8.083, 6.858], [8.073, 7.634, 19.351], [10.377, 5.925, 9.091], [4.222, 6.594, 6.352], [0.44, 4.474, 11.196], [7.859, 3.636, 10.624], [10.227, 4.294, 7.008], [6.672, 10.283, 8.386], [6.005, 2.631, 14.257], [0.936, 4.842, 13.808], [5.058, 1.201, 6.006], [9.001, 4.903, 12.745], [3.952, 9.093, 5.607], [9.935, 10.386, 9.451], [4.401, 7.62, 5.071], [2.312, 8.982, 5.649], [0.42, 6.954, 6.786], [5.374, 10.349, 11.783], [8.428, 6.353, 7.284], [4.273, 3.165, 9.413], [5.656, 6.439, 7.094], [9.489, 1.771, 15.317], [4.059, 3.789, 7.947], [2.185, 1.827, 11.134], [3.115, 2.13, 9.832], [7.168, 3.225, 9.2], [4.502, 2.638, 5.555], [7.608, 0.792, 7.487], [0.862, 3.185, 7.483], [8.03, 2.126, 8.358], [6.421, 6.926, 10.841], [2.787, 0.396, 11.573], [1.031, 5.065, 9.838], [9.959, 5.845, 7.524], [2.048, 3.235, 6.383], [8.531, 0.629, 11.542], [10.395, 0.1, 7.92], [7.072, 6.949, 9.379], [1.39, 3.783, 8.91], [3.802, 5.15, 5.751], [4.274, 9.717, 9.576], [3.272, 8.498, 11.798], [8.996, 0.065, 7.058], [8.697, 4.33, 15.916], [3.718, 5.741, 11.015], [0.916, 9.347, 7.659], [10.55, 5.302, 12.528], [5.748, 2.495, 9.494], [3.544, 5.664, 12.628], [6.688, 1.162, 6.17], [2.34, 5.975, 10.176], [2.917, 7.122, 7.267], [9.858, 6.742, 15.934], [1.323, 7.853, 21.276], [10.628, 9.831, 16.108], [3.054, 4.312, 16.053], [7.07, -0.137, 25.823], [5.586, 1.977, 17.565], [1.792, 3.091, 21.13], [9.0, 5.639, 24.183], [0.353, 5.267, 20.899], [1.837, 2.448, 15.012], [10.264, 3.599, 23.442], [6.948, 3.416, 13.189], [0.48, -0.163, 19.642], [7.701, 4.894, 18.91], [4.868, 0.841, 19.159], [3.13, 8.399, 20.694], [5.698, 6.408, 21.176], [0.57, 1.947, 22.502], [5.597, 5.439, 24.693], [9.439, 7.105, 22.051], [5.892, 1.965, 22.924], [8.544, 9.831, 14.079], [3.91, 9.031, 24.651], [6.216, 9.852, 21.063], [10.673, 5.533, 22.906], [7.936, 7.217, 23.477], [4.196, 10.019, 21.679], [2.195, 6.579, 16.927], [6.09, 2.914, 15.822], [6.982, 4.441, 25.667], [5.251, 8.259, 19.967], [0.702, 7.14, 23.947], [5.83, 9.482, 24.633], [2.227, 2.699, 16.982], [6.808, 8.092, 21.928], [7.744, 2.306, 23.733], [6.414, 5.764, 22.94], [2.821, 9.247, 16.716], [3.954, 7.302, 22.281], [2.322, 2.102, 23.568], [3.071, 6.917, 19.322], [3.074, 0.174, 23.395], [6.395, 7.51, 24.803], [5.981, 8.898, 14.128], [10.106, 7.107, 20.058], [6.948, 1.375, 21.127], [6.715, -0.105, 23.016], [4.956, 3.726, 23.67], [10.066, 1.614, 20.626], [3.843, 6.171, 25.195], [3.294, 3.819, 22.396], [4.306, 2.13, 21.652], [1.434, 8.41, 12.616], [8.878, 8.897, 24.094], [10.222, 0.431, 23.538], [1.355, 8.116, 14.513], [9.234, 2.026, 25.772], [7.384, 5.47, 20.687], [2.17, 5.265, 23.16], [4.79, 0.917, 24.219], [8.176, 1.57, 19.552], [3.321, 10.204, 14.178], [8.512, 0.555, 24.654], [2.507, 9.871, 19.486], [10.524, 8.895, 22.819], [8.636, 3.682, 24.868], [7.183, -0.44, 19.253], [1.751, 0.412, 21.618], [2.381, 2.995, 12.226], [2.793, 7.298, 23.951], [1.788, 9.229, 23.699], [3.24, 1.212, 20.138], [0.385, 3.675, 19.605], [7.5, 6.183, 17.21], [6.116, 0.088, 16.685], [6.63, 3.083, 18.888], [9.532, 0.339, 18.32], [10.626, 3.103, 17.316], [6.686, 8.172, 18.196], [1.046, 7.983, 16.52], [4.463, 2.719, 13.766], [3.698, 5.268, 18.561], [7.494, 6.452, 14.666], [4.362, -0.535, 15.646], [9.819, 9.385, 20.92], [4.825, 6.878, 10.629], [5.613, 5.933, 18.861], [0.343, 6.851, 12.202], [3.957, 7.58, 14.761], [5.319, 8.084, 16.924], [4.178, 4.913, 20.852], [2.801, 3.915, 14.023], [8.763, 0.077, 16.202], [1.71, 1.78, 18.864], [5.518, 6.825, 14.061], [6.967, 8.147, 11.741], [3.766, 1.347, 16.58], [0.185, 9.719, 11.93], [4.043, 3.298, 18.219], [9.682, 5.6, 18.771], [8.921, 3.42, 19.572], [8.127, 2.034, 17.291], [6.682, 5.64, 11.831], [8.202, 8.832, 16.714], [7.139, 10.058, 12.75]]}, "run_times": ["melt and quench of 2 cells with the learned potential PET-MAD, 64 runs (176 atoms): 2,322 to 5,152 s each on 4 vCPUs (AMD EPYC, Intel Xeon).", "r²SCAN relaxation, 127 runs (176 atoms): 468 to 9,899 s each on 16 vCPUs (AMD EPYC, Intel Xeon).", "HSE06 single point, 4 runs (176 atoms): 691 to 1,403 s each on 16 vCPUs (AMD EPYC, Intel Xeon)."]}